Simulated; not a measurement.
{"formula": "C12H16K2MgN12O16", "space_group": "C2/m", "property": "electric field gradients and quadrupole couplings", "method": {"name": "r²SCAN+rVV10", "program": "dft", "known_error": "In our tests on 74 crystals, 83 quadrupole couplings of various elements lay typically 10% from the measured ones, and within 25% four times in five, though small ones can be far off."}, "notes": ["The gradients are for atoms at rest. Vzz is the tensor's principal value of largest size. A coupling is the size of eQVzz/h, for the isotope's tabulated quadrupole moment Q (Stone, IAEA, INDC(NDS)-0833, 2021). A site's number counts its element's sites in the structure's order.", "Our tests had no ²H, and no ¹⁴N in a molecule. Where water or a CH₃, NH₃ or NH₄ group turns, a measured coupling is an average, and can be far smaller.", "The remaining notes are on the crystal's structure and ground state.", "The gap in r²SCAN+rVV10 is typically 20 to 30% too narrow, by our tests."], "structure": {"cell": {"a": 11.67, "b": 15.936, "c": 6.765, "beta": 117.37}, "sites": [["K", "4i", 0.3547, 0, 0.1316], ["Mg", "2a", 0, 0, 0], ["C", "4g", 0, 0.3165, 0], ["C", "4h", 0, 0.317, 0.5], ["C", "8j", 0.1022, 0.1836, 0.5091], ["C", "8j", 0.104, 0.1825, 0.0151], ["O", "4g", 0, 0.3933, 0], ["O", "4h", 0, 0.3938, 0.5], ["O", "4i", 0.0902, 0, 0.7917], ["O", "4i", 0.1752, 0, 0.2948], ["O", "8j", 0.1985, 0.1472, 0.5162], ["O", "8j", 0.2023, 0.1473, 0.0297], ["N", "4g", 0, 0.1394, 0], ["N", "4h", 0, 0.1409, 0.5], ["N", "8j", 0.101, 0.2701, 0.5107], ["N", "8j", 0.1011, 0.2695, 0.0128], ["H", "8j", 0.0637, 0.049, 0.6926], ["H", "8j", 0.1782, 0.302, 0.5103], ["H", "8j", 0.1788, 0.3007, 0.0129], ["H", "8j", 0.1874, 0.0495, 0.3889]], "relaxed_in": "r²SCAN+rVV10", "starting_structure": "a measured one from the Crystallography Open Database"}, "values": {"sites": {"K": {"Vzz_1e21_V_per_m2": -1.33, "asymmetry": 0.46, "isotope": "39K", "quadrupole_coupling_size_MHz": 1.93, "highest_NQR_line_MHz": 1.0}, "Mg": {"Vzz_1e21_V_per_m2": -0.64, "asymmetry": 0.35, "isotope": "25Mg", "quadrupole_coupling_size_MHz": 3.08, "highest_NQR_line_MHz": 0.902}, "C1": {"Vzz_1e21_V_per_m2": 2.58, "asymmetry": 0.55}, "C2": {"Vzz_1e21_V_per_m2": 2.61, "asymmetry": 0.58}, "C3": {"Vzz_1e21_V_per_m2": 2.81, "asymmetry": 0.62}, "C4": {"Vzz_1e21_V_per_m2": 2.72, "asymmetry": 0.7}, "O1": {"Vzz_1e21_V_per_m2": -13.6, "asymmetry": 0.51, "isotope": "17O", "quadrupole_coupling_size_MHz": 8.4, "highest_NQR_line_MHz": 2.41}, "O2": {"Vzz_1e21_V_per_m2": -14.1, "asymmetry": 0.44, "isotope": "17O", "quadrupole_coupling_size_MHz": 8.73, "highest_NQR_line_MHz": 2.53}, "O3": {"Vzz_1e21_V_per_m2": -13.1, "asymmetry": 0.78, "isotope": "17O", "quadrupole_coupling_size_MHz": 8.12, "highest_NQR_line_MHz": 2.22}, "O4": {"Vzz_1e21_V_per_m2": -13.2, "asymmetry": 0.77, "isotope": "17O", "quadrupole_coupling_size_MHz": 8.15, "highest_NQR_line_MHz": 2.24}, "O5": {"Vzz_1e21_V_per_m2": -12.3, "asymmetry": 0.8, "isotope": "17O", "quadrupole_coupling_size_MHz": 7.59, "highest_NQR_line_MHz": 2.07}, "O6": {"Vzz_1e21_V_per_m2": -13.3, "asymmetry": 0.63, "isotope": "17O", "quadrupole_coupling_size_MHz": 8.26, "highest_NQR_line_MHz": 2.32}, "N1": {"Vzz_1e21_V_per_m2": 6.09, "asymmetry": 0.45, "Vzz_axis": "at 30° to its shortest bond (to C)", "isotope": "14N", "quadrupole_coupling_size_MHz": 3.01, "highest_NQR_line_MHz": 2.6}, "N2": {"Vzz_1e21_V_per_m2": 5.96, "asymmetry": 0.62, "Vzz_axis": "along a", "isotope": "14N", "quadrupole_coupling_size_MHz": 2.95, "highest_NQR_line_MHz": 2.67}, "N3": {"Vzz_1e21_V_per_m2": -6.31, "asymmetry": 0.5, "Vzz_axis": "at 89° to the line to its nearest atom, an H", "isotope": "14N", "quadrupole_coupling_size_MHz": 3.12, "highest_NQR_line_MHz": 2.73}, "N4": {"Vzz_1e21_V_per_m2": -6.48, "asymmetry": 0.45, "Vzz_axis": "at 89° to the line to its nearest atom, an H", "isotope": "14N", "quadrupole_coupling_size_MHz": 3.2, "highest_NQR_line_MHz": 2.76}, "H1": {"Vzz_1e21_V_per_m2": 3.39, "asymmetry": 0.12, "isotope": "2H", "quadrupole_coupling_size_MHz": 0.234, "highest_NQR_line_MHz": 0.182}, "H2": {"Vzz_1e21_V_per_m2": 2.53, "asymmetry": 0.22, "isotope": "2H", "quadrupole_coupling_size_MHz": 0.175, "highest_NQR_line_MHz": 0.141}, "H3": {"Vzz_1e21_V_per_m2": 2.57, "asymmetry": 0.22, "isotope": "2H", "quadrupole_coupling_size_MHz": 0.177, "highest_NQR_line_MHz": 0.143}, "H4": {"Vzz_1e21_V_per_m2": 3.34, "asymmetry": 0.12, "isotope": "2H", "quadrupole_coupling_size_MHz": 0.231, "highest_NQR_line_MHz": 0.18}}}, "ground_state": {"method": "r²SCAN+rVV10", "program": "dft", "energy_above_hull_meV_per_atom": 2, "magnetic_order": "none"}, "notes_on_the_results": {"notes": ["By Löwdin's projections, N1's p orbital along the axis of Vzz holds 1.12 electrons, and the two across it 1.51 each on average; N3's p orbital along the axis of Vzz holds 1.57 electrons, and the two across it 1.26 each on average; N4's p orbital along the axis of Vzz holds 1.58 electrons, and the two across it 1.26 each on average. These counts move charge from anions to cations, so they compare only between sites with like neighbours, and to about 0.03 electron. In our tests such counts followed large changes of a gradient, but not always those of about 10%."]}, "run_times": {"this_property": ["r²SCAN+rVV10 single point with electric field gradients (59 atoms, 80 k-points): 23 s on 16 vCPUs (AMD EPYC).", "r²SCAN+rVV10 single point (59 atoms, 80 k-points): 36 s on 16 vCPUs (AMD EPYC).", "Together these used 16 vCPU-minutes."]}}